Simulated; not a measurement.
{"formula": "Zr2CoCu", "space_group": "Amm2", "property": "electric field gradients and quadrupole couplings", "method": {"name": "r²SCAN", "program": "dft", "known_error": "In our tests on 74 crystals, none a known magnet or with a U, 83 quadrupole couplings lay typically 10% from the measured ones, but small ones can be far off, and in four salts with nearly degenerate d orbitals Fe's Mössbauer splittings were mostly 1.6 to 3 times too large."}, "notes": ["The gradients are for atoms at rest. Vzz is the tensor's principal value of largest size. A coupling is the size of eQVzz/h, for the isotope's tabulated quadrupole moment Q (Stone, IAEA, INDC(NDS)-0833, 2021). A site's number counts its element's sites in the structure's order.", "The gradients are those of the magnetic state, whose order, uneven filling of the orbitals or slight distortion can give a site a gradient or an asymmetry that the structure's symmetry forbids. Where it makes a site's atoms differ, the largest is given. An NQR line leaves out the hyperfine field of that order, which would split it.", "The remaining notes are on the crystal's structure and ground state.", "r²SCAN puts the magnetic metals Cr, Fe and Co too low in energy beside many of their compounds, so one that has been made can seem unstable, most of all where that element is among its competing phases.", "r²SCAN can give a metal moments that are too large, or that the real one lacks, and can choose the wrong order."], "caution": "Some of these results are doubtful; see the notes after them.", "values": {"sites": {"Zr1": {"Vzz_1e21_V_per_m2": -3.81, "asymmetry": 0.28, "isotope": "91Zr", "quadrupole_coupling_size_MHz": 16.2, "highest_NQR_line_MHz": 4.79}, "Zr2": {"Vzz_1e21_V_per_m2": -1.35, "asymmetry": 0.62, "isotope": "91Zr", "quadrupole_coupling_size_MHz": 5.73, "highest_NQR_line_MHz": 1.62}, "Co": {"Vzz_1e21_V_per_m2": 4.82, "asymmetry": 0.36, "isotope": "59Co", "quadrupole_coupling_size_MHz": 49.0, "highest_NQR_line_MHz": 10.4}, "Cu": {"Vzz_1e21_V_per_m2": 5.41, "asymmetry": 0.03, "Vzz_axis": "along b", "isotope": "63Cu", "quadrupole_coupling_size_MHz": 28.8, "highest_NQR_line_MHz": 14.4}}}, "structure": {"cell": {"a": 4.171, "b": 3.255, "c": 10.025}, "sites": [["Zr", "2a", 0, 0, 0], ["Zr", "2b", 0.5, 0, 0.28], ["Co", "2a", 0, 0, 0.7227], ["Cu", "2b", 0.5, 0, 0.5598]], "relaxed_in": "r²SCAN", "starting_structure": "a calculated one, made by putting other elements into a structure from the Materials Project or the Crystallography Open Database and relaxing it with the learned potential PET-OMat"}, "ground_state": {"method": "r²SCAN", "program": "dft", "energy_above_hull_meV_per_atom": 44, "magnetic_order": "antiferromagnetic"}, "notes_on_the_results": {"notes": ["By Löwdin's projections, Cu's d orbitals hold 9.61 electrons, and dxy + dx²−y² − (dxz + dyz)/2 − dz² is −0.02, with z along the axis of Vzz. These counts move charge from anions to cations, so they compare only between sites with like neighbours, and to about 0.03 electron. A positive imbalance makes Vzz more positive, but uneven p orbitals, which aren't counted, often outweigh it.", "At Zr1, Zr2 and Co, a coarser mesh of k-points may change the gradient by up to a quarter, or by 0.04 × 10²¹ V/m² where it is small.", "The remaining notes are on the crystal's structure and ground state.", "Another structure of this formula, one from OQMD in space group P2_1/m, lies 5 meV per atom below the crystal."]}, "run_times": {"this_property": ["r²SCAN single point with electric field gradients, 2 runs (8 atoms, spin-polarised): 52 s (1,500 k-points) and 93 s (3,000 k-points) on 16 vCPUs (AMD EPYC).", "r²SCAN single point (8 atoms, 1,536 k-points, spin-polarised): 75 s on 16 vCPUs (AMD EPYC).", "Together these used 59 vCPU-minutes."]}}